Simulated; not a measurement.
{"formula": "HfNi4Al", "space_group": "F-43m", "property": "plasma frequency and Fermi velocity", "method": {"name": "r²SCAN", "program": "The DFT code and BoltzTraP2 26.3.1", "known_error": "In our tests on 28 metals, its plasma frequencies missed the measured ones by 13% in the median and were mostly too high, most of all in the magnets Fe and FeSn, at 1.7 and 2.6 times the measured."}, "notes": ["BoltzTraP2 interpolated the bands from 104 irreducible k-points. The sums over the Fermi surface are at 300 K, without spin–orbit coupling. The plasma frequency is Drude's, unscreened. All electrons are taken to have one mean free path λ, which isn't calculated. Correlations that make electrons heavier are left out."], "structure": {"cell": {"a": 6.707}, "sites": [["Hf", "4a", 0, 0, 0], ["Ni", "16e", 0.6244, 0.6244, 0.6244], ["Al", "4c", 0.25, 0.25, 0.25]], "relaxed_in": "r²SCAN", "starting_structure": "a calculated one from the Alexandria database"}, "values": {"plasma_frequency_eV": 3.21, "rms_fermi_velocity_1e5_m_per_s": 3.01, "resistivity_times_mean_free_path_1e-16_ohm_m2": 15.3}, "ground_state": {"method": "r²SCAN", "program": "dft", "energy_above_hull_meV_per_atom": 75, "magnetic_order": "none"}, "notes_on_the_results": {"notes": ["On their own k-mesh, these sums have 0.55 states per eV and atom at the Fermi level."]}, "run_times": {"this_property": ["r²SCAN single point with band energies, 3 runs (6 atoms, 9×9×9 k-mesh): from 8 s (bands at 45 k-points) to 26 s (bands at 320 k-points) on 4 vCPUs (AMD EPYC), summing to 44 s.", "BoltzTraP2, band interpolation and Boltzmann transport, 2 runs (6 atoms, 6 bands): 4 s (45 irreducible k-points) and 4 s (104 irreducible k-points) on 4 vCPUs (Intel Xeon).", "Together these used 3.5 vCPU-minutes."]}}